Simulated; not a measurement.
{"formula": "RbKTeO3", "space_group": "P-3", "property": "Bader charges", "method": {"name": "r²SCAN, with Bader's analysis of the density", "program": "our DFT code", "known_error": "In our tests on over 100 crystals, our DFT code's and VASP's mean charges of an element differed by 0.01 e in the median, and by about 0.3 e at most, in perchlorates, where our DFT code's match a calculation with all the electrons."}, "notes": ["A Bader charge is not an oxidation state: in a salt it's usually smaller, and in an alloy it also counts how the atoms share the space.", "Our own script averages the atoms' charges, and gives any maximum of the density on a bond between two like atoms of a non-metal or metalloid to those atoms.", "The values leave out spin–orbit coupling.", "The remaining notes are on the crystal's structure and ground state.", "The gap in r²SCAN is typically 20 to 30% too narrow, by our tests."], "structure": {"cell": {"a": 6.367, "c": 7.277}, "sites": [["Rb", "2d", "1/3", "2/3", 0.1302], ["K", "1a", 0, 0, 0], ["K", "1b", 0, 0, 0.5], ["Te", "2d", "1/3", "2/3", 0.6469], ["O", "6g", 0.1355, 0.3723, 0.7634]], "relaxed_in": "r²SCAN", "starting_structure": "a calculated one, made by putting other elements into a structure from the Materials Project or the Crystallography Open Database and relaxing it with the learned potential PET-OMat"}, "values": {"mean_charges_e": {"Rb": 0.86, "K": 0.86, "Te": 2.12, "O": -1.28}, "mean_basin_volumes_Å3": {"Rb": 26.7, "K": 19.5, "Te": 24.3, "O": 19.1}}, "ground_state": {"method": "r²SCAN", "program": "our DFT code", "energy_above_hull_meV_per_atom": 0, "magnetic_order": "none"}, "run_times": {"this_property": ["Our DFT code, r²SCAN single point with Bader charges (12 atoms, 144 k-points): 22 s on 4 vCPUs (Intel Xeon)."]}}